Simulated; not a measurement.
{"property": "nucleation of a metal on a surface: a small cluster, flat against heaped", "metal": "Mg", "atoms": 3, "substrate": "monolayer MoTe₂", "series": ["Mg clusters on monolayer MoTe₂, by the number of atoms", "Clusters of 3 atoms on monolayer MoTe₂, by the metal", "Clusters of 3 Mg atoms, by the substrate"], "slab": "It's one free-standing layer. Its cell has 48 atoms.", "method": "Plane-wave PAW DFT in our DFT code, with a dipole correction, a 2×2 k-mesh and 0.03 eV of Gaussian smearing, from which the energies are extrapolated to none. r²SCAN+rVV10 (cutoff 450 eV) chose the structures. PBEsol (420 eV) and rev-vdW-DF2 (420 eV) relaxed those again wherever they give a value, with no wider search. Each of these has its own lattice constant. In our DFT code each final energy had a search for lower electronic states with collinear spins, which doesn't try every magnetic order. There is no spin–orbit, zero-point or thermal term, and no vibrations were calculated. The free atom is in each method's lowest state, which needn't be the real atom's.", "search": "The learned potentials PET-MAD-S v1.6.0 and PET-OMat-S v1.0.0 (with D3) and a third one relaxed 370 random, grown and altered starts, and any that split or came within 4.3 Å of its periodic image was dropped. r²SCAN+rVV10 at 450 eV on a 1×1 k-mesh shifted off Γ began to relax 16 of their low structures, and went on with 7, of which 5 had the full settings. A potential also chose some of the relaxations' steps, but every structure here ends on DFT's own forces (at most 0.06 eV/Å, or 0.08 in the other relaxed methods).", "definitions": "A cluster is heaped if an atom sits on top of others, or stands over 1.2 Å above one and clearly further from the slab, so an upright one counts. Any other is called flat, and can be tilted, puckered or even three-dimensional. Either may be a saddle. One under which a bond of the slab has parted counts apart, as reacted. Reactions, alloying and defects weren't searched for. But for their difference, the energies are of the lower of flat and heaped, and a positive binding is a gain.", "known_errors": "This method missed our own marks against measurements. In r²SCAN+rVV10, dimers' binding on metals had a median error of 47% (0.09 eV; always guessing the measured median gives 34%), too strong in 6 of 14, with the right sign in 10 of 11 changes over 0.1 eV. Lone atoms' binding, nearly all on metals, had a median error of 26% (0.53 eV; always guessing the measured median gives 15%), too strong in 21 of 26, with the right sign in 48 of 62 changes over 0.1 eV. Whether the flat cluster of six is the lower gave the observed wetting in 50 of 59 pairs, and wrongly said 'wets' in 9 and 'does not wet' in 0, while guessing that metals alone are wetted gets 50. No nitride, silica or passivated face was among these. A search of twice the effort from another seed, on 25 random pairs of this sort, ended over 0.1 eV lower for 8 of 129 structures and as much higher for 1 (by at most 1.2 eV, or 11% of that one's binding against free atoms). It found 6 forms that the first hadn't, and missed 3. With a denser mesh (and a metal one layer thicker) or a wider sheet, the binding per atom of 12 clusters of four against free atoms moved by at most 0.09 eV (2%). Heaped less flat moved by at most 0.11 eV (10% of its mean size), but for one case whose new search missed the lowest heap, by 2.0 eV.", "doubts": ["Some of these results are doubtful; see the notes after them."], "note": "Its heaped form is an upright chain, and not a compact mound.", "energies_eV": {"heaped less flat, for the whole cluster (positive if flat is lower)": {"r²SCAN+rVV10": 1.0, "PBEsol": 1.16, "rev-vdW-DF2": 0.9}, "binding per atom, against lone adatoms": {"r²SCAN+rVV10": 0.37, "PBEsol": 0.37, "rev-vdW-DF2": 0.25}, "binding of the last atom, against a lone adatom": {"r²SCAN+rVV10": 0.73, "PBEsol": 0.73, "rev-vdW-DF2": 0.5}, "energy per atom over the bulk metal": {"r²SCAN+rVV10": 1.1, "PBEsol": 0.96, "rev-vdW-DF2": 0.83}, "binding per atom, against free atoms": {"r²SCAN+rVV10": 0.72, "PBEsol": 0.76, "rev-vdW-DF2": 0.55}}, "agreement_on_the_sign": {"heaped less flat, for the whole cluster (positive if flat is lower)": "all 3 methods agree", "binding per atom, against lone adatoms": "all 3 methods agree"}, "structures_in_r²SCAN+rVV10": {"surface_cell_ang": [[14.16, 0.0], [7.08, 12.26]], "flat": {"shape": "planar", "raised_atoms": 0, "distances_between_neighbours_ang": [3.07, 3.07, 3.07], "each_atom's_nearest_in_the_slab_ang": ["Te 3.06, Te 3.31, Te 3.31", "Te 3.06, Te 3.31, Te 3.31", "Te 3.06, Te 3.31, Te 3.31"], "heights_over_the_clean_slab's_highest_atom_but_H_ang": [2.49, 2.49, 2.49], "largest_move_of_a_slab_atom_but_H_ang": 0.05, "bader_charge_e": 1.53, "atoms'_Hirshfeld_moments_muB": [0.0, 0.0, 0.0], "moment_of_the_cell_muB": 0.0, "highest_filled_and_lowest_empty_level_on_the_mesh_from_the_vacuum_eV": [-4.22, -3.5], "binding_within_the_cluster_lifted_off_and_frozen_eV": 0.59, "binding_of_that_frozen_cluster_to_the_slab_eV": 1.57, "distance_to_its_periodic_image_ang": 11.1, "atoms_from_its_middle_ang": ["Mg 1.54 -0.89 0.00", "Mg 0.00 1.77 0.00", "Mg -1.54 -0.89 0.00"], "nearest_slab_atoms_ang": ["Te 0.00 0.00 -2.50", "Te 1.79 -3.06 -2.48", "Te 3.55 -0.01 -2.48", "Te -3.55 -0.01 -2.48", "Te -1.78 -3.06 -2.48", "Te -1.76 3.08 -2.48", "Te 1.76 3.08 -2.48"]}, "heaped": {"shape": "a line", "raised_atoms": 2, "distances_between_neighbours_ang": [2.98, 3.18], "each_atom's_nearest_in_the_slab_ang": ["Te 2.97, Te 2.97, Te 2.97", "Te 5.49", "Te 8.51"], "heights_over_the_clean_slab's_highest_atom_but_H_ang": [2.12, 5.1, 8.28], "largest_move_of_a_slab_atom_but_H_ang": 0.04, "atoms'_Hirshfeld_moments_muB": [-0.1, -0.2, -0.4], "moment_of_the_cell_muB": 0.0, "highest_filled_and_lowest_empty_level_on_the_mesh_from_the_vacuum_eV": [-3.33, -3.13], "binding_within_the_cluster_lifted_off_and_frozen_eV": 0.2, "binding_of_that_frozen_cluster_to_the_slab_eV": 0.95, "distance_to_its_periodic_image_ang": 14.2, "atoms_from_its_middle_ang": ["Mg -0.05 0.07 -3.05", "Mg 0.00 0.01 -0.07", "Mg 0.06 -0.09 3.11"], "nearest_slab_atoms_ang": ["Te 1.74 1.11 -5.18", "Te -0.05 -2.00 -5.18", "Te -1.85 1.11 -5.17"]}}, "lone_adatom": {"binding_against_the_free_atom_eV": {"r²SCAN+rVV10": 0.35, "PBEsol": 0.39, "rev-vdW-DF2": 0.29}, "in_r²SCAN+rVV10": {"each_atom's_nearest_in_the_slab_ang": ["Te 3.19, Te 3.19, Te 3.24"], "heights_over_the_clean_slab's_highest_atom_but_H_ang": [2.47], "largest_move_of_a_slab_atom_but_H_ang": 0.05, "bader_charge_e": 0.54, "atoms'_Hirshfeld_moments_muB": [0.0], "moment_of_the_cell_muB": 0.0, "highest_filled_and_lowest_empty_level_on_the_mesh_from_the_vacuum_eV": [-4.36, -3.69]}}, "free_atom's_unpaired_electrons": {"r²SCAN+rVV10": 0.0, "PBEsol": 0.0, "rev-vdW-DF2": 0.0, "HSE06+D3(BJ)": 0.0, "r²SCAN+rVV10 in VASP": 0.0}, "bulk_metal_cohesive_energy_eV": {"r²SCAN+rVV10": 1.82, "PBEsol": 1.72, "rev-vdW-DF2": 1.37}, "clean_slab_in_r²SCAN+rVV10": {"band_edges_from_the_vacuum_on_a_3x3_mesh_through_Gamma_eV": [-5.07, -3.9]}, "other_runs": "Those of the lone adatom, the clean slab and the other references are in this pair's record of two atoms, and each smaller cluster's in its own.", "notes_on_the_results": {"doubts": ["The program questioned the state or energy of the heaped cluster in r²SCAN+rVV10 (density_in_vacuum), the heaped cluster in PBEsol (density_in_vacuum) and the heaped cluster in rev-vdW-DF2 (density_in_vacuum)."]}, "run_times": ["relaxations with a learned potential, and not DFT, 4 runs (51 atoms): 1 to 9 s each on one shared H100.", "search for a cluster's structures on the learned potential PET-MAD-S v1.6.0 (51 atoms): 122 s on 8 vCPUs (Intel Xeon).", "search for a cluster's structures on the learned potential PET-OMat-S v1.0.0 (51 atoms): 191 s on 8 vCPUs (AMD EPYC).", "r²SCAN+rVV10 points of a first look at a cluster, in our DFT code, 7 runs (51 atoms): 12 to 14 s each on one H100.", "r²SCAN+rVV10 points of a first look at a cluster (first steps chosen on PET-OMat-S v1.0.0, corrected to them), in our DFT code, 4 runs (51 atoms): 17 to 25 s each on one H100.", "r²SCAN+rVV10 points of a first look at a cluster (first steps chosen on PET-MAD-S v1.6.0, corrected to them), in our DFT code, 5 runs (51 atoms): 18 to 26 s each on one H100.", "r²SCAN+rVV10 points that relax a cluster, in our DFT code (51 atoms): 26 s on one H100.", "r²SCAN+rVV10 points that relax a cluster (first steps chosen on PET-OMat-S v1.0.0, corrected to them), in our DFT code, 2 runs (51 atoms): 13 to 48 s each on one H100.", "r²SCAN+rVV10 points that relax a cluster, with the search for lower states (first steps chosen on PET-OMat-S v1.0.0, corrected to them), in our DFT code, 3 runs (51 atoms): 30 to 48 s each on one H100.", "r²SCAN+rVV10 points that relax a cluster, with the search for lower states (first steps chosen on PET-MAD-S v1.6.0, corrected to them), in our DFT code, 2 runs (51 atoms): 32 to 53 s each on one H100.", "PBEsol points that relax a cluster, with the search for lower states (first steps chosen on PET-OMat-S v1.0.0, corrected to them), in our DFT code (51 atoms): 20 s on one H100.", "rev-vdW-DF2 points that relax a cluster, with the search for lower states (first steps chosen on PET-OMat-S v1.0.0, corrected to them), in our DFT code (51 atoms): 24 s on one H100.", "r²SCAN+rVV10 single points of a cluster lifted off its slab, with the search for lower states, in our DFT code, 2 runs (3 atoms): 10 s each on one H100.", "PBEsol points that relax a cluster, with the search for lower states (first steps chosen on PET-MAD-S v1.6.0, corrected to them), in our DFT code (51 atoms): 27 s on one H100.", "rev-vdW-DF2 points that relax a cluster, with the search for lower states (first steps chosen on PET-MAD-S v1.6.0, corrected to them), in our DFT code (51 atoms): 32 s on one H100."]}